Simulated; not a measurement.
{"formula": "C18H17BrN2O2", "space_group": "P2_1", "property": "spin–orbit splittings at the band edges", "method": {"name": "r²SCAN with spin–orbit coupling", "program": "dft", "known_error": "In our tests on 11 semiconductors with no atom heavier than tellurium, r²SCAN's split-off energies were typically 5% under the measured ones (in Carrier and Wei, arXiv:cond-mat/0403409), while its gaps are usually too narrow, and its spin splittings have had only one test against measurement (Sakano et al., arXiv:1205.3005)."}, "notes": ["The bands, and so the gap, were made self-consistent with spin–orbit coupling, with no atom moved.", "Coordinates of k are in the reciprocal axes of the conventional cell.", "The remaining notes are on the crystal's structure and ground state.", "In a crystal of molecules, the gap in r²SCAN+rVV10 was typically 35 to 45% narrower than by G₀W₀ in our tests."], "structure": {"cell": {"a": 4.398, "b": 9.325, "c": 18.249, "beta": 94.63}, "sites": [["C", "2a", 0.0085, 0, 0.05], ["C", "2a", 0.0185, 0.5613, 0.8814], ["C", "2a", 0.1349, 0.9256, 0.5748], ["C", "2a", 0.1155, 0.5115, 0.6984], ["C", "2a", 0.1635, 0.005, 0.1861], ["C", "2a", 0.1595, 0.553, 0.0121], ["C", "2a", 0.1439, 0.2068, 0.8193], ["C", "2a", 0.1619, 0.3121, 0.7659], ["C", "2a", 0.2158, 0.6771, 0.8754], ["C", "2a", 0.2455, 0.3849, 0.5289], ["C", "2a", 0.2985, 0.0794, 0.8102], ["C", "2a", 0.3056, 0.4233, 0.6625], ["C", "2a", 0.3587, 0.6671, 0.0056], ["C", "2a", 0.3365, 0.294, 0.7043], ["C", "2a", 0.3861, 0.7291, 0.937], ["C", "2a", 0.4414, 0.4575, 0.592], ["C", "2a", 0.4655, 0.0608, 0.7487], ["C", "2a", 0.4914, 0.1647, 0.6957], ["H", "2a", -0.0719, 0.4739, 0.3742], ["H", "2a", 0.0108, 0.2218, 0.8662], ["H", "2a", 0.0766, 0.5792, 0.4987], ["H", "2a", 0.0341, 0.6178, 0.6838], ["H", "2a", 0.1341, 0.505, 0.0654], ["H", "2a", 0.1654, 0.9117, 0.0446], ["H", "2a", 0.3687, -0.0425, 0.5669], ["H", "2a", 0.1246, 0.8095, 0.5791], ["H", "2a", 0.2991, 0.0902, 0.2137], ["H", "2a", 0.2376, 0.726, 0.8221], ["H", "2a", 0.3233, 0.9224, 0.1709], ["H", "2a", 0.286, -0.0066, 0.8497], ["H", "2a", 0.3311, 0.9086, 0.4077], ["H", "2a", 0.3788, 0.6464, 0.3514], ["H", "2a", 0.4248, 0.1388, 0.4539], ["H", "2a", 0.4942, 0.7071, 0.0535], ["H", "2a", 0.4566, 0.3173, 0.0682], ["O", "2a", 0.2536, 0.2525, 0.5218], ["O", "2a", 0.4526, 0.6081, 0.5855], ["N", "2a", 0.0275, 0.4447, 0.7604], ["N", "2a", 0.07, 0.4729, 0.4864], ["Br", "2a", 0.3475, 0.3789, 0.2639]], "relaxed_in": "r²SCAN+rVV10", "starting_structure": "a measured one from the Crystallography Open Database"}, "values": {"r²SCAN_gap_without_the_coupling_eV": 3.32, "r²SCAN_gap_with_the_coupling_eV": 3.32, "valence_top_at": "near k = (0.49, 0, −0.56)", "conduction_bottom_at": "zone-boundary point k = (0, 0, 0.5)", "valence_spin_splitting_meV": 0, "valence_spin_splitting_coefficient_α_eV_Å": "under 0.05", "conduction_spin_splitting_meV": 0, "conduction_spin_splitting_coefficient_α_eV_Å": "under 0.05"}, "ground_state": {"method": "r²SCAN+rVV10", "program": "dft", "energy_above_hull_meV_per_atom": 209, "magnetic_order": "none"}, "notes_on_the_results": {"notes": ["Without the coupling, neither edge is a threefold level that lies clear of the other bands, so no split-off energy is given.", "Spins at the valence edge: the band's two branches lie within 1 meV of each other. Near the zone-boundary point k = (0.5, 0, −0.5) they have no splitting that is linear in k, or one with a coefficient under 0.05 eV Å.", "Spins at the conduction edge: the band's two branches lie within 1 meV of each other. Near the zone-boundary point k = (0, 0, 0.5) they have no splitting that is linear in k, or one with a coefficient under 0.05 eV Å.", "The remaining notes are on the crystal's structure and ground state.", "Its volume ends 6% smaller than in the measured structure from which it began. The calculation leaves out thermal and zero-point expansion."]}, "run_times": {"this_property": ["r²SCAN single point, 2 runs (80 atoms): 15 s (16 k-points) and 20 s (48 k-points) on 16 vCPUs (AMD EPYC).", "r²SCAN single point with band energies, 2 runs (80 atoms, 16 k-points): 26 s (bands at 38 k-points) and 34 s (bands at 28 k-points) on 16 vCPUs (AMD EPYC).", "r²SCAN+SOC single point with band energies (80 atoms, 16 k-points, with a search for the band edges over many further k-points): 3.2 min on 16 vCPUs (AMD EPYC).", "Together these used 76 vCPU-minutes."]}}